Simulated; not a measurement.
{"formula": "Li2Ca", "space_group": "P6_3/mmc", "property": "orbital make-up of the electronic states", "method": {"name": "r²SCAN, with Löwdin's projections of the states", "program": "our DFT code", "known_error": "In our tests on 61 crystals, our DFT code and VASP agreed within 0.05 eV on a centre and 1 point on a share nine times in ten, but another choice of orbitals often changes a share by 10 to 60% of itself, and typically moves a centre by 0.1 eV, or by 0.3 for an early metal's d and 0.7 for a metal's p."}, "notes": ["Our DFT code projects the states on free atoms' orbitals, made orthogonal by Löwdin's method, and our own script averages over energy, so counts and shares are approximate.", "Densities of states are of both spins, and are converged to about 5%, except beside narrow peaks and in dips. Those at the Fermi level are averaged over about 0.1 eV, so beside a steep edge they take in its tail.", "The empty d shell of Ca is projected on for the shares, and not for the counts.", "The d shell of Ca is wide enough to take in part of the neighbours' states, so its weight at the Fermi level can be too high."], "caution": "Some of these results are doubtful; see the notes after them.", "structure": {"cell": {"a": 6.232, "c": 10.138}, "sites": [["Li", "2a", 0, 0, 0], ["Li", "6h", 0.1678, 0.3356, 0.25], ["Ca", "4f", "1/3", "2/3", 0.5625]], "relaxed_in": "r²SCAN", "starting_structure": "a calculated one from the Materials Project"}, "values": {"states_at_the_fermi_level_per_eV_per_atom": 0.65, "mean_states_per_eV_per_atom_in_ranges_from_the_fermi_level": {"−1.5 to 0 eV": 0.49, "−0.3 to 0 eV": 0.6, "0 to 0.3 eV": 0.7, "0 to 1.5 eV": 0.88}, "shares_at_the_fermi_level_percent": {"Ca 3d": 37, "the rest": 63}, "states_at_the_fermi_level_per_eV_per_atom_of_its_element": {"Ca 3d": 0.72}}, "ground_state": {"method": "r²SCAN", "program": "our DFT code", "energy_above_hull_meV_per_atom": 0, "magnetic_order": "none"}, "notes_on_the_results": {"notes": ["This analysis names no shell of its elements.", "Within 1.5 eV of the Fermi level the density of states, per eV and atom and averaged over about 0.1 eV, is highest (1.27) at +1.35 eV. Within 1.5 eV of the Fermi level it is lowest (0.37) at −1.40 eV.", "The rest of the states lies in shells that aren't named, such as most elements' outer s, or in no orbital, as between the atoms. At the Fermi level it is so large that the named shells are a poor description. Most metals' empty p shells aren't projected on, so their neighbours' counts and shares take in part of that weight."]}, "run_times": {"this_property": ["Our DFT code, r²SCAN single point with density of states (12 atoms, 196 k-points, 1,008-point k-mesh for the density of states): 12 s on 16 vCPUs (AMD EPYC)."]}}